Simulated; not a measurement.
{"formula": "HfRh2Pt8", "space_group": "C2/m", "property": "relaxed structure and formation energy", "method": {"name": "r²SCAN", "program": "our DFT code", "known_error": "On alloys and other crystals with few anions or none in our tests, it missed measured formation enthalpies by 0.05 eV per atom and volumes by 1.5% on average. Its competing phases and elements may have used any of our builds. Put on one zero, their energies agreed within 0.13 meV per atom in nine of ten, but about one magnetic run in fifty ended in another state."}, "notes": ["A learned potential took the relaxation's first steps, and DFT finished it. No distortion of lower symmetry was looked for, except any that an order of spins or orbitals brings, so the crystal may be unstable against one.", "The values with spin–orbit coupling rest on a further run, with no atom moved and the spins started along c. All the others leave it out. In our tests on six compounds, our DFT code and VASP differed by 0.01 eV per atom on average in the coupling's effect on the formation energy.", "The hull is built from a list of measured and predicted phases of these elements, in the same method. Most of those were relaxed by a learned potential and then loosely by DFT, which in a few left the potential's cell as it was.", "In our tests the cohesive energies of 22 transition metals missed by 0.4 eV per atom on average, and a compound carries its elements' errors in proportion.", "The states at the Fermi level are averaged over about 0.1 eV.", "A label such as Pt1 counts that element's sites, in the structure's order.", "The formation energy is relative to hcp Hf, fcc Rh and fcc Pt.", "Our list of phases has no other structure of this formula, so none was compared.", "The magnetic orders were compared without spin–orbit coupling, which is strong on Rh, and can change which is lowest."], "caution": "Some of these results are doubtful; see the notes after them.", "values": {"formation_energy_eV_per_atom": -0.419, "energy_above_hull_meV_per_atom": 41, "cohesive_energy_eV_per_atom": 6.12, "band_gap_eV": 0.0, "states_at_fermi_level_per_eV_per_atom": 1.04, "unenhanced_sommerfeld_coefficient_mJ_per_K2_per_mol_of_atoms": 2.45, "density_g_per_cm3": 19.09, "volume_Å3_per_atom": 15.38, "magnetic_order": "ferromagnetic", "kind_of_order_is_decided_in_this_method": true, "net_moment_μB_per_formula_unit": 2.24, "formation_energy_with_spin_orbit_eV_per_atom": -0.406, "band_gap_with_spin_orbit_eV": 0.0, "states_at_fermi_level_with_spin_orbit_per_eV_per_atom": 1.13, "dimensions_of_bonding": 3, "is_polar": false, "nearest_neighbours_Å": {"Pt–Pt": 2.73, "Rh–Pt": 2.73, "Hf–Pt": 2.76}, "neighbours": {"Hf": "12 Pt at 2.76 to 2.81 Å [cuboctahedron]", "Rh": "10 Pt at 2.73 to 2.83 Å and 2 Rh at 2.77 Å [cuboctahedron]", "Pt1": "3 Rh (2 at 2.73 and 1 at 2.77 Å), 8 Pt at 2.73 to 2.92 Å and 1 Hf at 2.76 Å [cuboctahedron]", "Pt2": "8 Pt at 2.74 to 2.87 Å, 1 Hf at 2.80 Å and 3 Rh at 2.82 Å [cuboctahedron]", "Pt3": "7 Pt at 2.73 to 2.81 Å, 3 Rh (1 at 2.74 and 2 at 2.83 Å) and 2 Hf at 2.78 Å [cuboctahedron]", "Pt4": "1 Rh at 2.73 Å, 9 Pt (3 at 2.79, 4 at 2.81 and 2 at 2.82 Å) and 2 Hf at 2.81 Å [cuboctahedron]"}, "shortest_distances_of_other_pairs_Å": {"Hf–Hf": 3.93}, "lowest_mixture_of_other_formulas": [{"formula": "HfPt8", "space_group": "I4/mmm", "share_of_atoms": 0.753, "formation_energy_eV_per_atom": -0.561, "structure_is_by_analogy": true}, {"formula": "Rh5Pt", "space_group": "Cmmm", "share_of_atoms": 0.218, "formation_energy_eV_per_atom": -0.017, "structure_is_from": "Alexandria"}, {"formula": "HfPt3", "space_group": "P6_3/mmc", "share_of_atoms": 0.029, "formation_energy_eV_per_atom": -1.15, "structure_is_from": "the Materials Project"}], "energy_above_that_mixture_meV_per_atom": 41}, "structure": {"cell": {"a": 14.238, "b": 3.931, "c": 6.27, "beta": 105.42}, "sites": [["Hf", "2a", 0, 0, 0], ["Rh", "4i", 0.2766, 0, 0.3714], ["Pt", "4i", 0.0938, 0, 0.4468], ["Pt", "4i", 0.1834, 0, 0.9148], ["Pt", "4i", 0.3641, 0, 0.8161], ["Pt", "4i", 0.4528, 0, 0.2742]], "relaxed_in": "r²SCAN", "before_relaxation": {"source": "a calculated one from the Alexandria database", "space_group": "C2/m", "cell": {"a": 14.319, "b": 3.972, "c": 6.305, "beta": 105.43}, "sites": [["Hf", "2a", 0, 0, 0], ["Rh", "4i", 0.2766, 0, 0.3718], ["Pt", "4i", 0.0933, 0, 0.4466], ["Pt", "4i", 0.1831, 0, 0.9137], ["Pt", "4i", 0.3646, 0, 0.8174], ["Pt", "4i", 0.4533, 0, 0.2733]]}}, "notes_on_the_results": {"notes": ["DFT often gives a metal weak moments that the real one lacks, so this one's may not be real."]}, "run_times": {"relaxation_and_ground_state": ["The learned potential PET-MAD, first guess at the structure, which DFT may not use (11 atoms): 13 s on 4 vCPUs (AMD EPYC).", "Our DFT code, r²SCAN single point, 2 runs (11 atoms): 28 s (200 k-points, light settings) and 30 s (72 k-points, spin-polarised) on 4 vCPUs (Intel Xeon).", "Our DFT code, r²SCAN single point, 13 runs (spin-polarised): from 7 s (11 atoms, 200 k-points, light settings) to 2.0 min (22 atoms, 294 k-points) on 16 vCPUs, summing to 6.6 min.", "Our DFT code, r²SCAN relaxation, 2 runs (spin-polarised): 17 s (11 atoms, 225 k-points, 5 steps) and 2.6 min (22 atoms, 294 k-points, 4 steps) on 16 vCPUs.", "Our DFT code, r²SCAN single point, 6 runs (spin-polarised, light settings): from 42 s (22 atoms, 100 k-points) to 13 min (44 atoms, 50 k-points) on 16 vCPUs, summing to 18 min.", "Our DFT code, r²SCAN single point with band energies (11 atoms, 588 k-points, bands at 383 k-points, spin-polarised): 98 s on 16 vCPUs (Intel Xeon).", "Our DFT code, r²SCAN single point with density of states (11 atoms, 135 k-points, 1,080-point k-mesh for the density of states, spin-polarised): 13 s on 16 vCPUs (AMD EPYC).", "Our DFT code, r²SCAN+SOC single point with density of states (11 atoms, 135 k-points, 1,080-point k-mesh for the density of states): 84 s on 16 vCPUs (AMD EPYC).", "Together these used 8.4 vCPU-hours."]}}